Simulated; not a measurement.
{"formula": "Sr3Si2As4", "space_group": "C2/c", "property": "electronic permittivity and Born charges", "method": {"name": "HSE06 perturbation theory, with the ions held, on the structure from r²SCAN+rVV10", "program": "dft", "known_error": "In our tests of HSE06 on 19 crystals without moments, the electronic permittivity was typically 2% from the measured one, and at worst 35% too low."}, "notes": ["Those differ slightly, which adds to the error of any difference between the runs, and can by itself fail a check.", "The indices and the reflectance, at normal incidence, hold well below the gap and above the vibrations, and the polarisability is by Clausius and Mossotti's relation. A single permittivity is a mean over directions, and the single index and the reflectance follow from the mean electronic permittivity. The principal indices are listed lowest first, and the birefringence is their spread.", "Tensors have x along a and y in the plane of a and b, and a Born tensor is that of the atom at its site's listed position, with a row for each direction of the field. An element's sites are numbered in the structure's order.", "The structure's stability wasn't tested in HSE06.", "The remaining notes are on the crystal's structure and ground state.", "The gap in r²SCAN+rVV10 is typically 20 to 30% too narrow, by our tests."], "caution": "Some of these results are doubtful; see the notes after them.", "structure": {"cell": {"a": 9.197, "b": 16.824, "c": 7.373, "beta": 122.49}, "sites": [["Sr", "4e", 0, 0.0582, 0.25], ["Sr", "4e", 0, 0.5655, 0.25], ["Sr", "4e", 0, 0.8136, 0.25], ["Si", "8f", 0.1514, 0.3209, 0.3441], ["As", "8f", 0.245, 0.4334, 0.2523], ["As", "8f", 0.2467, 0.1968, 0.2816]], "relaxed_in": "r²SCAN+rVV10", "starting_structure": "a measured one from the Crystallography Open Database"}, "values": {"electronic_permittivity": 8.15, "refractive_index": 2.85, "principal_refractive_indices": [2.804, 2.812, 2.946], "birefringence": 0.142, "reflectance_below_the_gap": 0.232, "electronic_polarisability_Å3_per_formula_unit": 40.5, "electronic_permittivity_tensor": [[7.87, 0, 0.01], [0, 8.68, 0], [0.01, 0, 7.9]], "born_charges_e": [{"site": "Sr1", "mean": 2.47, "tensor": [[2.39, 0, 0.46], [0, 2.93, 0], [0.23, 0, 2.08]]}, {"site": "Sr2", "mean": 2.45, "tensor": [[2.31, 0, -0.25], [0, 2.65, 0], [-0.08, 0, 2.4]]}, {"site": "Sr3", "mean": 2.39, "tensor": [[2.88, 0, -0.35], [0, 1.5, 0], [-0.48, 0, 2.77]]}, {"site": "Si", "mean": 1.71, "tensor": [[1.19, 0.24, -0.12], [0.54, 2.39, -0.84], [-0.05, -0.95, 1.56]]}, {"site": "As1", "mean": -2.88, "tensor": [[-2.86, -0.55, 0.01], [-0.71, -3.41, 0.21], [0.07, 0.35, -2.38]]}, {"site": "As2", "mean": -2.48, "tensor": [[-2.12, 0.27, 0.17], [0.2, -2.52, 0.21], [0.14, 0.22, -2.81]]}]}, "ground_state": {"method": "r²SCAN+rVV10", "program": "dft", "energy_above_hull_meV_per_atom": 0, "magnetic_order": "none"}, "notes_on_the_results": {"notes": ["The field's k-mesh was a little too coarse. So HSE06's response is corrected by two thirds of the change that r²SCAN shows from that mesh to a converged one, since HSE06's electronic permittivity changed by about that share in our tests. Uncorrected, the mean electronic permittivity is 7.96.", "Where the gap without exact exchange is narrow or closed, as it is here, HSE06's electronic permittivity can be far off."]}, "run_times": {"this_property": ["HSE06 single point (18 atoms, 3×3×3 k-mesh): 36 s on 16 vCPUs (AMD EPYC).", "HSE06 DFPT permittivity and Born charges with their ground state (18 atoms, 3×3×3 k-mesh): 22 min on 32 vCPUs (AMD EPYC).", "r²SCAN DFPT permittivity and Born charges with their ground state (18 atoms, 3×3×3 k-mesh): 2.5 min on 16 vCPUs (AMD EPYC).", "r²SCAN DFPT permittivity and Born charges with their ground state (18 atoms, 48 k-points, further k-points of its own for the field's response): 6 s on one H100 GPU.", "Together these used 12 vCPU-hours and 6 s of an H100."]}}